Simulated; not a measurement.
{"formula": "InGeSe", "space_group": "R-3m", "property": "self-trapping of a carrier as a small polaron", "of": {"carrier": "hole"}, "method": {"name": "r²SCAN+rVV10 supercell at one k-point, searched from several distortions in PBEsol, with the carrier's self-interaction avoided by taking its energy from an orbital of the distorted, neutral cell and its forces from a run with a twentieth of it", "program": "VASP 6.6.1, with our DFT code for the permittivities", "known_error": "In 34 cases in oxides and halides, of which only three were free holes, it agreed with measurement on whether a carrier traps itself."}, "notes": ["A starting distortion around a single atom was calculated for Ge, Se and In."], "caution": "The crystal's structure or ground state is in some doubt; see the notes after the results.", "structure": {"cell": {"a": 4.016, "c": 35.146}, "sites": [["In", "6c", 0, 0, 0.2529], ["Ge", "6c", 0, 0, 0.1784], ["Se", "6c", 0, 0, 0.3779]], "relaxed_in": "r²SCAN+rVV10", "starting_structure": "a calculated one from the Alexandria database"}, "values": {"trapping_energy_eV": 0.0}, "ground_state": {"method": "r²SCAN+rVV10", "program": "our DFT code", "energy_above_hull_meV_per_atom": 6, "magnetic_order": "none"}, "notes_on_the_results": {"notes": ["The supercell has 48 atoms, and its images lie 10.6 Å apart. In that cell, at one mean-value k-point, away from Γ, VASP relaxed six starting distortions with PBEsol, in which none bound the hole, and then the likeliest of them with r²SCAN+rVV10. In r²SCAN+rVV10, at that k-point, the undistorted cell's highest filled orbital is 52% on Se, 24% on In and 24% on Ge, counting only what lies within spheres about the atoms.", "No self-trapped hole was found. From the likeliest starting structure it spread too far to count as localised in both functionals, even when the forces that it exerts on the atoms were artificially increased. So the trapping energy is given as 0. A large polaron, wider than the cell, isn't ruled out.", "The remaining notes are on the crystal's structure and ground state.", "In r²SCAN+rVV10, a gap as narrow as this crystal's is often half the real one, or less."]}, "run_times": {"this_property": ["Our DFT code, r²SCAN single point, 2 runs (6 atoms): 4 s (100 k-points) and 13 s (338 k-points) on 4 vCPUs.", "Our DFT code, r²SCAN single point with band energies, 2 runs (6 atoms, 169 k-points): 7 s (bands at 3 k-points) and 8 s (bands at 88 k-points) on 4 vCPUs (Intel Xeon).", "Our DFT code, r²SCAN DFPT permittivity and Born charges with their ground state (6 atoms, 64 k-points): 5.1 min on 4 vCPUs (AMD EPYC).", "Our DFT code, r²SCAN DFPT Γ-point phonons with their ground state (6 atoms, 64 k-points): 9.5 min on 4 vCPUs (AMD EPYC)."]}}